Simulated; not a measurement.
{"material": "Fe(110) on S-ended Ti₂SC(0001) (211 MAX structure)", "family": "metal films on conducting carbides and nitrides", "design": {"metal": "Fe(110)", "substrate": "Ti2SC(0001):S"}, "interface": "Fe(110) on S-ended Ti₂SC(0001) (211 MAX structure)", "metal_structure": "bcc", "model": "A clean film on a clean face, at 0 K. It is strained to a common cell with at least six of its atoms to a layer, and never to a smaller one or a multiple of that, even where the two lattices match, so it usually meets the face at many different sites. The work of adhesion is the work to part them, or twice the metal's surface energy if that is less. The contact angle follows from it by the Young–Dupré equation.", "method": "r²SCAN+rVV10 with PAW at 450 eV, in the DFT code. The learned potential PET-MAD searched for the face's reconstruction and the film's placing, and DFT relaxed the lowest that it found, with the ceramic's lower half held and the film's outer layers rigid. There is no dipole correction. Each material's crystal and surface energy, and an insulator's band edges, were calculated once beforehand, and aren't among this design's timed runs.", "check_against_measurements": {"summary": "The work of adhesion was compared with published wetting, mostly read at second hand (Samsonov 1980, Xiao 1996, Nicholas 1998, Frage 2002, and others). Nearly all is of liquid drops, whose works were divided by 0.78, the median ratio of the liquids' measured tensions to the calculated surface energies. Only six pairs on these crystals were scored, too few for a verdict. Changes between Ag, Cu, Co and Ni on TiN were 0.89 J/m² off, against 1.68 for predicting none. The one change of substrate was 2.7 J/m² off, against a single doubtful angle for Co on ZrN, so the least change is supported only for a change of metal. On TiN and TiC, Ag, Cu, Co and Sn came out 0.5 to 1.2 J/m² too high. Pairs that reacted in the laboratory or were disputed were left out, though some are allowed here, such as Co on TiC. The angle was not scored, and the height is unchecked. Those six are all on the rock salt structure. Two that were found later, Cu on Mo₂C and Ag on Ti₂SnC, were missed by 0.1 and 0.2 J/m². The second was calculated to wet fully, so its value is just twice silver's surface energy. The other structures are unchecked, as are films of Sb, Bi and compounds.", "properties": {"work of adhesion": {"bar": "missed, with an error in a change of 1.30 J/m² where at most 0.45 was allowed, on 4 independent changes where 8 were needed", "least_change_taken_as_resolved": "1.5 J/m²"}}}, "warnings": ["This face's ending names its highest atoms, or an ionic crystal's highest cation, which needn't make up its whole outer plane.", "PET-MAD has no spin and distorts iron films, so this placing is little better than random. A defect left in the film can lower the work by about 0.25 J/m².", "The pair was screened for reactions by a potential with no spin, which can miss this metal's."], "caution": "Some of these results are doubtful; see the notes after them.", "work_of_adhesion_J_per_m2": 2.94, "work_to_part_J_per_m2": 2.94, "work_to_part_before_sides_relax_J_per_m2": 3.26, "work_to_part_by_PET_MAD_J_per_m2": 2.5, "given_back_as_sides_relax_J_per_m2": {"film": 0.05, "ceramic": 0.27}, "contact_angle_degrees": 88, "metal_surface_energy_J_per_m2": 2.84, "ceramic_surface_energy_mean_of_both_faces_J_per_m2": 2.76, "first_layer_above_highest_ceramic_atom_angstrom": 1.95, "first_layer_to_nearest_ceramic_atom": {"Fe–S": {"least_angstrom": 2.23, "mean_angstrom": 2.34, "film_atoms": 8, "film_atoms_near_the_least": 8, "near_means_within_angstrom": 0.35}, "Fe–Ti": {"least_angstrom": 3.54, "mean_angstrom": 3.81, "film_atoms": 8, "film_atoms_near_the_least": 5, "near_means_within_angstrom": 0.35}, "Fe–C": {"least_angstrom": 4.79, "mean_angstrom": 4.92, "film_atoms": 8, "film_atoms_near_the_least": 7, "near_means_within_angstrom": 0.35}}, "in_the_top_angstrom_of_a_cell_of_the_bare_face": "1 S", "area_angstrom2": 44.2, "film_principal_strains": [-0.0106, -0.0306], "angle_as_laid_between_film_shortest_in_plane_bond_and_face_shortest_repeat_degrees": 25.3, "k_mesh": [5, 3, 1], "crystals": ["Ti₂SC is indexed in P63/mmc, with a = 3.195 Å, c = 11.201 Å, as DFT relaxed it. It started from the Crystallography Open Database's entry 9008971, which PET-MAD relaxed first."], "structure_relaxed_by_PET_MAD": {"cell_angstrom": [[4.793, -2.767, 0.0], [1.598, 8.302, 0.0], [0.0, 0.0, 28.146]], "elements": ["S", "S", "S", "S", "S", "Ti", "Ti", "Ti", "Ti", "Ti", "C", "C", "C", "C", "C", "Ti", "Ti", "Ti", "Ti", "Ti", "S", "S", "S", "S", "S", "Ti", "Ti", "Ti", "Ti", "Ti", "C", "C", "C", "C", "C", "Ti", "Ti", "Ti", "Ti", "Ti", "Fe", "Fe", "Fe", "Fe", "Fe", "Fe", "Fe", "Fe", "Fe", "Fe", "Fe", "Fe", "Fe", "Fe", "Fe", "Fe", "Fe", "Fe", "Fe", "Fe", "Fe", "Fe", "Fe", "Fe", "Fe", "Fe", "Fe", "Fe", "Fe", "Fe", "Fe", "Fe"], "positions_angstrom": [[1.569, 4.614, 14.929], [4.785, -0.934, 15.105], [3.202, 1.884, 14.996], [4.794, 4.647, 15.105], [3.22, 7.355, 14.883], [4.778, 0.941, 13.339], [4.8, 6.454, 13.343], [1.616, 0.916, 13.372], [3.177, 3.694, 13.345], [1.606, 6.452, 13.355], [3.2, 5.539, 12.177], [1.597, 2.774, 12.185], [4.785, 2.766, 12.178], [6.403, 5.534, 12.183], [3.193, -0.004, 12.181], [1.597, 4.619, 11.061], [4.802, -0.92, 11.073], [3.187, 1.845, 11.065], [4.796, 4.609, 11.07], [1.597, -0.919, 11.063], [4.793, 0.922, 9.363], [3.196, -1.845, 9.363], [1.598, 0.922, 9.363], [3.196, 3.69, 9.363], [1.598, 6.457, 9.363], [1.598, 4.612, 7.686], [4.793, -0.922, 7.686], [3.196, 1.845, 7.686], [4.793, 4.612, 7.686], [1.598, -0.922, 7.686], [3.195, 5.535, 6.503], [1.598, 2.768, 6.503], [4.793, 2.768, 6.503], [4.793, -2.767, 6.503], [3.195, 0.0, 6.503], [4.793, 0.923, 5.5], [3.195, -1.844, 5.5], [1.597, 0.923, 5.5], [3.195, 3.69, 5.5], [1.597, 6.458, 5.5], [7.919, 7.115, 16.761], [8.126, 4.501, 17.03], [10.483, 5.517, 17.031], [6.112, 1.23, 16.979], [8.444, 1.993, 17.048], [5.692, 5.966, 16.806], [8.553, -0.449, 17.092], [5.829, 3.572, 16.825], [6.609, 7.123, 18.74], [6.567, 4.835, 18.712], [8.853, 5.921, 18.731], [4.777, 1.26, 18.837], [6.876, 2.479, 18.751], [9.204, 3.373, 18.769], [7.025, 0.029, 18.748], [9.378, 0.89, 18.793], [8.029, 7.068, 20.627], [8.229, 4.646, 20.627], [10.426, 5.684, 20.627], [6.232, 1.187, 20.627], [8.428, 2.225, 20.627], [5.832, 6.03, 20.627], [8.628, -0.197, 20.627], [6.032, 3.608, 20.627], [6.831, 7.759, 22.646], [7.03, 5.338, 22.646], [9.227, 6.376, 22.646], [5.033, 1.879, 22.646], [7.23, 2.917, 22.646], [9.427, 3.954, 22.646], [7.43, 0.495, 22.646], [9.627, 1.533, 22.646]]}, "structure_relaxed_by_DFT": {"cell_angstrom": [[4.793, -2.767, 0.0], [1.598, 8.302, 0.0], [0.0, 0.0, 28.146]], "elements": ["S", "S", "S", "S", "S", "Ti", "Ti", "Ti", "Ti", "Ti", "C", "C", "C", "C", "C", "Ti", "Ti", "Ti", "Ti", "Ti", "S", "S", "S", "S", "S", "Ti", "Ti", "Ti", "Ti", "Ti", "C", "C", "C", "C", "C", "Ti", "Ti", "Ti", "Ti", "Ti", "Fe", "Fe", "Fe", "Fe", "Fe", "Fe", "Fe", "Fe", "Fe", "Fe", "Fe", "Fe", "Fe", "Fe", "Fe", "Fe", "Fe", "Fe", "Fe", "Fe", "Fe", "Fe", "Fe", "Fe", "Fe", "Fe", "Fe", "Fe", "Fe", "Fe", "Fe", "Fe"], "positions_angstrom": [[1.612, 4.622, 14.933], [4.79, -0.939, 14.997], [3.19, 1.823, 14.93], [4.802, 4.618, 14.997], [3.206, 7.371, 14.873], [4.797, 0.917, 13.313], [4.791, 6.456, 13.297], [1.6, 0.911, 13.315], [3.2, 3.685, 13.312], [1.606, 6.457, 13.316], [3.199, 5.531, 12.17], [1.603, 2.77, 12.176], [4.792, 2.759, 12.176], [6.393, 5.531, 12.167], [3.199, -0.004, 12.169], [1.601, 4.614, 11.069], [4.798, -0.923, 11.07], [3.194, 1.839, 11.069], [4.795, 4.606, 11.07], [1.6, -0.924, 11.064], [4.793, 0.922, 9.363], [3.196, -1.845, 9.363], [1.598, 0.922, 9.363], [3.196, 3.69, 9.363], [1.598, 6.457, 9.363], [1.598, 4.612, 7.686], [4.793, -0.922, 7.686], [3.196, 1.845, 7.686], [4.793, 4.612, 7.686], [1.598, -0.922, 7.686], [3.195, 5.535, 6.503], [1.598, 2.768, 6.503], [4.793, 2.768, 6.503], [4.793, -2.767, 6.503], [3.195, 0.0, 6.503], [4.793, 0.923, 5.5], [3.195, -1.844, 5.5], [1.597, 0.923, 5.5], [3.195, 3.69, 5.5], [1.597, 6.458, 5.5], [7.887, 6.947, 16.814], [8.07, 4.542, 17.103], [10.25, 5.606, 16.914], [6.05, 1.098, 17.046], [8.24, 2.119, 16.915], [5.636, 5.949, 16.905], [8.444, -0.289, 17.051], [5.895, 3.5, 16.813], [6.675, 7.651, 18.986], [6.854, 5.245, 19.024], [9.056, 6.274, 19.004], [4.873, 1.774, 19.045], [7.068, 2.826, 19.007], [9.28, 3.846, 19.039], [7.266, 0.398, 19.045], [9.472, 1.428, 18.986], [7.863, 6.95, 21.075], [8.063, 4.528, 21.075], [10.26, 5.566, 21.075], [6.066, 1.069, 21.075], [8.263, 2.107, 21.075], [5.666, 5.912, 21.075], [8.462, -0.314, 21.075], [5.866, 3.491, 21.075], [6.665, 7.642, 23.094], [6.865, 5.22, 23.094], [9.062, 6.258, 23.094], [4.868, 1.761, 23.094], [7.064, 2.799, 23.094], [9.261, 3.836, 23.094], [7.264, 0.377, 23.094], [9.461, 1.415, 23.094]]}, "notes_on_the_results": {"warnings": ["Some of the ceramic's atoms have moments in the joined cell, so its bare slab was relaxed with spin too, from those moments. That lowered it by 0.29 J/m², with moments that ended at up to 0.37 μB. The work to part allows for this, though only roughly, since the two cells' moments needn't be arranged alike. The ceramic's surface energy doesn't."]}, "run_times": ["search of a film's placings with PET-MAD (72 atoms): 68 s on 16 vCPUs (AMD EPYC).", "r²SCAN+rVV10 relaxation of a slab, 7 runs (32 to 72 atoms): 36 to 1,050 s each on 16 vCPUs (AMD EPYC, Intel Xeon)."]}